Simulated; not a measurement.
{"formula": "Fe3Co4", "space_group": "R3m", "property": "magnetocrystalline anisotropy and orbital moments", "method": {"name": "r²SCAN with spin–orbit coupling, in the projected form, by second variation, summed by tetrahedra", "program": "dft", "known_error": "On 20 ferromagnetic metals in our tests, given their measured structures and orders, it had the measured easy direction for 16 and the anisotropy constant within a factor of two for 10, but another order can reverse its sign. r²SCAN has no unique form for spins that can tilt. On 60 random magnets with small cells, in the DFT code but with smearing, older PAW data and coarser k-meshes, the spin–orbit part in its multicollinear form, which we trust less, differed from the projected form's by a median of 21%, and had the other sign for 6. In the projected form, second variation came within 10% of self-consistent runs for 56 of the 58 of those that had both."}, "notes": ["The anisotropy is for 0 K, and includes the dipolar energy. We haven't tested the orbital moments against measurements.", "An element's sites are numbered as they come in the structure.", "The remaining notes are on the crystal's structure and ground state.", "r²SCAN puts the magnetic metals Cr, Fe and Co too low in energy beside many of their compounds, so one that has been made can seem unstable, most of all where that element is among its competing phases.", "r²SCAN can give a metal moments that are too large, or that the real one lacks, and can choose the wrong order."], "caution": "The crystal's structure or ground state is in some doubt; see the notes after the results.", "structure": {"cell": {"a": 3.998, "c": 17.175}, "sites": [["Fe", "3a", 0, 0, 0], ["Fe", "3a", 0, 0, 0.1455], ["Fe", "3a", 0, 0, 0.4288], ["Co", "3a", 0, 0, 0.2866], ["Co", "3a", 0, 0, 0.5712], ["Co", "3a", 0, 0, 0.7144], ["Co", "3a", 0, 0, 0.8584]], "relaxed_in": "r²SCAN", "starting_structure": "a calculated one from the Alexandria database"}, "values": {"anisotropy_constant_MJ_per_m3": -0.29, "anisotropy_energy_meV_per_magnetic_atom": -0.021, "easy_plane_at_right_angles_to": "c", "direction_is_clear_of_the_k_point_error": true, "field_that_turns_it_out_of_the_plane_T": 0.31, "spin_magnetisation_T": 2.36, "orbital_moments_μB": {"spins along c": {"Fe1": 0.053, "Fe2": 0.052, "Fe3": 0.053, "Co1": 0.062, "Co2": 0.091, "Co3": 0.072, "Co4": 0.073}, "spins along a": {"Fe1": 0.052, "Fe2": 0.053, "Fe3": 0.054, "Co1": 0.068, "Co2": 0.089, "Co3": 0.074, "Co4": 0.076}}}, "ground_state": {"method": "r²SCAN", "program": "dft", "energy_above_hull_meV_per_atom": 74, "magnetic_order": "ferromagnetic"}, "notes_on_the_results": {"notes": ["Spin–orbit coupling is added to the collinear state by second variation. In r²SCAN the spin moments within atomic spheres are Fe1 2.98, Fe2 2.85, Fe3 2.94, Co1 1.99, Co2 2.09, Co3 2.00, Co4 2.06 μB. The magnetic atoms are taken to be those of Fe1, Fe2, Fe3, Co1, Co2, Co3 and Co4.", "The spins lie in the plane at right angles to c. Along c they cost 0.0205 meV per magnetic atom more, so K = −0.291 MJ/m³, to within about 0.042 from the k-points and how they are summed.", "In meV per magnetic atom, the energy along a less that along c is made of −0.0198 from spin–orbit coupling in second variation with smearing, −0.0004 from removing the smearing and −0.0003 from the dipolar fields between the atoms (without a sample's shape). Half the change in each element's spin–orbit energy is Fe −0.0015, Co −0.0179. That splits what two elements cause together equally between them, and would add up to the first part if second order were exact.", "Orbital moments are means over a site's atoms, projected on orthogonalised (Löwdin) atomic orbitals, in second variation, and positive where parallel to the atom's spin.", "As a magnet it has no easy axis, and so no magnetic hardness.", "The dipolar part is summed over the spin density of the run without spin–orbit coupling. It leaves out each atom's field on itself, taking an atom to be all the points that lie nearest to it.", "In its projected form, r²SCAN sees the spin density only along the direction that is being tested, so a tilt of the spins away from that direction has no exchange field.", "The finest k-mesh has 4,000 points. The directions' energies are summed on it by tetrahedra, which have no smearing but converge more slowly with the k-mesh. The density, the spin and orbital moments and the elements' shares have a Gaussian smearing of 0.1 eV. The PAW data and the cutoff, of 561 eV, are the defaults of the DFT code.", "The remaining notes are on the crystal's structure and ground state.", "The crystal lies 74 meV per atom above another structure of this formula, one from Alexandria in space group I4/mmm."]}, "run_times": {"this_property": ["r²SCAN single point (7 atoms, 500 k-points, spin-polarised): 28 s on 4 vCPUs (Intel Xeon).", "NumPy and SciPy, dipolar sum over the spin density: 3 s on 4 vCPUs (Intel Xeon).", "r²SCAN single point with force-theorem magnetic anisotropy, continued from the converged state (7 atoms, 500 k-points, 4,000-point k-mesh for the non-self-consistent bands, spin-polarised): 4.5 min on 4 vCPUs (Intel Xeon).", "Together these used 20 vCPU-minutes."]}}